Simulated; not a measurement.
{"formula": "HfRh", "space_group": "Pm-3m", "property": "magnetic order and moments", "units": {"net spin moment": "μB per formula unit", "spin moment of Rh": "μB"}, "notes": ["An atom's calculated moment is the spin within a sphere whose radius is about 0.4 of its shortest bond. That isn't what is measured: in an ionic crystal it leaves out part of the ion's spin, a tenth in one test. So no difference from a measured moment is worked out.", "The measured volume is a single paper's, mostly at room temperature, and other papers' can differ from it by 1 or 2%.", "A ground state's magnetic order is among collinear orders.", "A ground state's net spin moment is of the spins alone.", "A ground state's spin moment of Rh is of the spin within an atomic sphere.", "A hybrid's magnetic order is among a few collinear orders from r²SCAN's search.", "The starting structure is a measured one from the Crystallography Open Database, with 2 atoms in the primitive cell.", "Each ground state has the lowest of a few collinear magnetic orders, which needn't be the real crystal's.", "A method without structure_from relaxed the crystal itself. Its time sums all of its runs on this crystal, with any search of magnetic orders. A method with structure_from starts from that ground state, whose runs its time leaves out, and so does one with relaxed_again_from, which then relaxes the crystal by its own method. Runs on elements and free atoms, which many crystals share, are mostly left out too. Machines differ, so like runs' times can differ severalfold. K-points are counted before symmetry."], "calculated": {"the local density approximation": [{"method": "LDA", "program": "our DFT code", "values": {"magnetic order": "none", "net spin moment": 0.0, "spin moment of Rh": 0.0}, "volume_above_measured_percent": -2.1, "vCPU_hours": 0.1, "longest_run": "Our DFT code, LDA single point (4 atoms, 1,024 k-points, spin-polarised, light settings): 18 s on 4 vCPUs (AMD EPYC)"}], "GGAs": [{"method": "AM05", "program": "VASP 6.6.1", "values": {"magnetic order": "none", "net spin moment": 0.0, "spin moment of Rh": 0.0}, "volume_above_measured_percent": -0.1}, {"method": "BLYP", "program": "our DFT code", "values": {"magnetic order": "none", "net spin moment": 0.0, "spin moment of Rh": 0.0}, "volume_above_measured_percent": 8.4, "vCPU_hours": 0.09, "longest_run": "Our DFT code, BLYP single point (4 atoms, 1,024 k-points, spin-polarised, light settings): 18 s on 4 vCPUs (AMD EPYC)"}, {"method": "PBE", "program": "VASP 6.6.1", "values": {"magnetic order": "none", "net spin moment": 0.0, "spin moment of Rh": 0.0}, "volume_above_measured_percent": 4.1}, {"method": "PBE", "program": "our DFT code", "values": {"magnetic order": "none", "net spin moment": 0.0, "spin moment of Rh": 0.0}, "volume_above_measured_percent": 4.5, "vCPU_hours": 0.093, "longest_run": "Our DFT code, PBE single point (4 atoms, 1,024 k-points, spin-polarised, light settings): 21 s on 4 vCPUs (AMD EPYC)"}, {"method": "PBEsol", "program": "our DFT code", "values": {"magnetic order": "none", "net spin moment": 0.0, "spin moment of Rh": 0.0}, "volume_above_measured_percent": 0.5, "vCPU_hours": 0.096, "longest_run": "Our DFT code, PBEsol single point (4 atoms, 1,024 k-points, spin-polarised, light settings): 19 s on 4 vCPUs (AMD EPYC)"}, {"method": "PBEsol", "program": "VASP 6.6.1", "values": {"magnetic order": "none", "net spin moment": 0.0, "spin moment of Rh": 0.0}, "volume_above_measured_percent": 0.2}, {"method": "revPBE", "program": "our DFT code", "values": {"magnetic order": "none", "net spin moment": 0.0, "spin moment of Rh": 0.0}, "volume_above_measured_percent": 6.0, "vCPU_hours": 0.084, "longest_run": "Our DFT code, revPBE single point (4 atoms, 1,024 k-points, spin-polarised, light settings): 18 s on 4 vCPUs (AMD EPYC)"}, {"method": "RPBE", "program": "our DFT code", "values": {"magnetic order": "none", "net spin moment": 0.0, "spin moment of Rh": 0.0}, "volume_above_measured_percent": 6.7, "vCPU_hours": 0.11, "longest_run": "Our DFT code, RPBE single point (4 atoms, 1,024 k-points, spin-polarised, light settings): 20 s on 4 vCPUs (AMD EPYC)"}], "GGAs with dispersion forces": [{"method": "BEEF-vdW", "program": "VASP 6.6.1", "values": {"magnetic order": "none", "net spin moment": 0.0, "spin moment of Rh": 0.0}, "volume_above_measured_percent": 4.8}, {"method": "optB86b-vdW", "program": "VASP 6.6.1", "values": {"magnetic order": "none", "net spin moment": 0.0, "spin moment of Rh": 0.0}, "volume_above_measured_percent": 1.7}, {"method": "optB88-vdW", "program": "VASP 6.6.1", "values": {"magnetic order": "none", "net spin moment": 0.0, "spin moment of Rh": 0.0}, "volume_above_measured_percent": 3.2}, {"method": "PBE+D3", "program": "our DFT code", "values": {"magnetic order": "none", "net spin moment": 0.0, "spin moment of Rh": 0.0}, "volume_above_measured_percent": 1.4, "vCPU_hours": 0.098, "longest_run": "Our DFT code, PBE+D3 single point (4 atoms, 1,024 k-points, spin-polarised, light settings): 20 s on 4 vCPUs (AMD EPYC)"}, {"method": "rev-vdW-DF2", "program": "VASP 6.6.1", "values": {"magnetic order": "none", "net spin moment": 0.0, "spin moment of Rh": 0.0}, "volume_above_measured_percent": 1.9}, {"method": "revPBE+D3", "program": "our DFT code", "values": {"magnetic order": "none", "net spin moment": 0.0, "spin moment of Rh": 0.0}, "volume_above_measured_percent": 0.4, "vCPU_hours": 0.12, "longest_run": "Our DFT code, revPBE+D3 single point (4 atoms, 1,024 k-points, spin-polarised, light settings): 28 s on 4 vCPUs (Intel Xeon)"}, {"method": "rVV10", "program": "VASP 6.6.1", "values": {"magnetic order": "none", "net spin moment": 0.0, "spin moment of Rh": 0.0}, "volume_above_measured_percent": 6.1}, {"method": "vdW-DF-cx", "program": "VASP 6.6.1", "values": {"magnetic order": "none", "net spin moment": 0.0, "spin moment of Rh": 0.0}, "volume_above_measured_percent": 0.5}, {"method": "vdW-DF2", "program": "VASP 6.6.1", "values": {"magnetic order": "none", "net spin moment": 0.0, "spin moment of Rh": 0.0}, "volume_above_measured_percent": 10.8}, {"method": "vdW-DF3-opt2", "program": "VASP 6.6.1", "values": {"magnetic order": "none", "net spin moment": 0.0, "spin moment of Rh": 0.0}, "volume_above_measured_percent": 1.6}], "meta-GGAs": [{"method": "LAK", "program": "VASP 6.6.1", "values": {"magnetic order": "none", "net spin moment": 0.0, "spin moment of Rh": 0.0}, "volume_above_measured_percent": 6.4}, {"method": "MS2", "program": "VASP 6.6.1", "values": {"magnetic order": "none", "net spin moment": 0.0, "spin moment of Rh": 0.0}, "volume_above_measured_percent": 0.2}, {"method": "OFR2", "program": "VASP 6.6.1", "values": {"magnetic order": "none", "net spin moment": 0.0, "spin moment of Rh": 0.0}, "volume_above_measured_percent": 0.8}, {"method": "revTPSS", "program": "VASP 6.6.1", "values": {"magnetic order": "none", "net spin moment": 0.0, "spin moment of Rh": 0.0}, "volume_above_measured_percent": 0.5}, {"method": "r²SCAN", "program": "our DFT code", "values": {"magnetic order": "none", "net spin moment": 0.0, "spin moment of Rh": 0.0}, "volume_above_measured_percent": 2.5, "vCPU_hours": 0.093, "longest_run": "Our DFT code, r²SCAN single point (4 atoms, 1,024 k-points, spin-polarised, light settings): 24 s on 4 vCPUs (AMD EPYC)"}, {"method": "r²SCAN", "program": "VASP 6.6.1", "values": {"magnetic order": "none", "net spin moment": 0.0, "spin moment of Rh": 0.0}, "volume_above_measured_percent": 2.0}, {"method": "r²SCAN", "program": "ABINIT 10.8.3", "values": {"magnetic order": "none", "net spin moment": 0.0, "spin moment of Rh": 0.0}, "volume_above_measured_percent": 2.2}, {"method": "r²SCAN+D3", "program": "our DFT code", "values": {"magnetic order": "none", "net spin moment": 0.0, "spin moment of Rh": 0.0}, "volume_above_measured_percent": 1.2, "vCPU_hours": 0.12, "longest_run": "Our DFT code, r²SCAN+D3 single point (4 atoms, 1,024 k-points, spin-polarised, light settings): 33 s on 4 vCPUs (AMD EPYC)"}, {"method": "r²SCAN+D4", "program": "our DFT code", "values": {"magnetic order": "none", "net spin moment": 0.0, "spin moment of Rh": 0.0}, "volume_above_measured_percent": 1.9, "vCPU_hours": 0.12, "longest_run": "Our DFT code, r²SCAN+D4 single point (4 atoms, 1,024 k-points, spin-polarised, light settings): 32 s on 4 vCPUs (Intel Xeon)"}, {"method": "r²SCAN+rVV10", "program": "our DFT code", "values": {"magnetic order": "none", "net spin moment": 0.0, "spin moment of Rh": 0.0}, "volume_above_measured_percent": 1.4, "vCPU_hours": 0.093, "longest_run": "Our DFT code, r²SCAN+rVV10 single point (4 atoms, 1,024 k-points, spin-polarised, light settings): 15 s on 4 vCPUs (AMD EPYC)"}, {"method": "SCAN", "program": "VASP 6.6.1", "values": {"magnetic order": "none", "net spin moment": 0.0, "spin moment of Rh": 0.0}, "volume_above_measured_percent": 0.2}], "hybrid functionals": [{"method": "B3LYP", "program": "our DFT code", "qualified_as": {"magnetic order": "its energy against the other sort of order wasn't established"}, "values": {"magnetic order": "ferromagnetic", "net spin moment": 0.37, "spin moment of Rh": 0.29}, "volume_above_measured_percent": 6.0, "vCPU_hours": 4.2, "longest_run": "Our DFT code, B3LYP relaxation (2 atoms, 1,372 k-points, spin-polarised, 5 steps): 5.9 min on 16 vCPUs (AMD EPYC)"}, {"method": "HSE06", "program": "our DFT code", "qualified_as": {"magnetic order": "its energy against the other sort of order wasn't established"}, "values": {"magnetic order": "ferromagnetic", "net spin moment": 0.35, "spin moment of Rh": 0.31}, "volume_above_measured_percent": 2.7, "vCPU_hours": 2.9, "longest_run": "Our DFT code, HSE06 relaxation (2 atoms, 1,372 k-points, spin-polarised, 4 steps): 4.1 min on 16 vCPUs (AMD EPYC)"}, {"method": "HSE06", "program": "VASP 6.6.1", "values": {"magnetic order": "none", "net spin moment": 0.0, "spin moment of Rh": 0.0}, "volume_above_measured_percent": 1.6}, {"method": "HSE06+D3", "program": "our DFT code", "qualified_as": {"magnetic order": "its energy against the other sort of order wasn't established"}, "values": {"magnetic order": "ferromagnetic", "net spin moment": 0.34, "spin moment of Rh": 0.29}, "volume_above_measured_percent": -1.3, "vCPU_hours": 3.9, "longest_run": "Our DFT code, HSE06+D3 relaxation (2 atoms, 1,372 k-points, spin-polarised, 5 steps): 7.5 min on 16 vCPUs (Intel Xeon)"}, {"method": "HSEsol", "program": "our DFT code", "qualified_as": {"magnetic order": "its energy against the other sort of order wasn't established"}, "values": {"magnetic order": "ferromagnetic", "net spin moment": 0.34, "spin moment of Rh": 0.28}, "volume_above_measured_percent": 0.3, "vCPU_hours": 3.3, "longest_run": "Our DFT code, HSEsol relaxation (2 atoms, 1,372 k-points, spin-polarised, 5 steps): 5.3 min on 16 vCPUs (AMD EPYC)"}, {"method": "PBE0", "program": "our DFT code", "qualified_as": {"magnetic order": "its energy against the other sort of order wasn't established"}, "values": {"magnetic order": "ferromagnetic", "net spin moment": 0.4, "spin moment of Rh": 0.37}, "volume_above_measured_percent": 2.9, "vCPU_hours": 4.8, "longest_run": "Our DFT code, PBE0 relaxation (2 atoms, 1,372 k-points, spin-polarised, 4 steps): 11 min on 16 vCPUs (AMD EPYC)"}, {"method": "r²SCAN0", "program": "our DFT code", "qualified_as": {"magnetic order": "its energy against the other sort of order wasn't established"}, "values": {"magnetic order": "ferromagnetic", "net spin moment": 0.83, "spin moment of Rh": 0.91}, "volume_above_measured_percent": 3.6, "vCPU_hours": 3.4, "longest_run": "Our DFT code, r²SCAN0 relaxation (2 atoms, 1,372 k-points, spin-polarised, 5 steps): 6.8 min on 16 vCPUs (AMD EPYC)"}, {"method": "r²SCANh", "program": "our DFT code", "qualified_as": {"magnetic order": "its energy against the other sort of order wasn't established"}, "values": {"magnetic order": "ferromagnetic", "net spin moment": 0.35, "spin moment of Rh": 0.31}, "volume_above_measured_percent": 2.3, "vCPU_hours": 3.8, "longest_run": "Our DFT code, r²SCANh relaxation (2 atoms, 1,372 k-points, spin-polarised, 4 steps): 6.1 min on 16 vCPUs (AMD EPYC)"}]}, "without_a_value": [{"methods": ["r²SCAN-L in VASP"], "why": "It gave no result. The electrons settled in another state when the bands were calculated."}]}